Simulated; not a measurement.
{"formula": "InBr", "space_group": "Cmcm", "property": "relaxed structure and ground state", "method": {"name": "PBE", "program": "VASP 6.6.1", "in_general": "The crystal is relaxed with density functional theory in VASP, a plane-wave PAW code, using PBE, a GGA functional, with spin. DFT starts from a learned potential's guess (PET-MAD or PET-OMat) where that lies near the starting structure, and from the starting structure too where the guess goes far. A few collinear magnetic orders are tried wherever a moment survives, and the relaxation keeps the starting symmetry unless such an order lowers it. All this is at 0 K, for perfectly ordered crystals, without zero-point energy, spin–orbit coupling, a Hubbard U or long-range dispersion forces. VASP gives the energies, forces and stresses, and our own optimiser moves the atoms and the cell, with the stress corrected for the finite cutoff."}, "values": {"volume_Å3_per_atom": 34.15, "density_g_per_cm3": 4.73, "formation_energy_eV_per_atom": -0.685, "band_gap_eV": 1.27, "least_direct_gap_eV": 1.44, "magnetic_order": "none"}, "structure": {"cell": {"a": 4.622, "b": 12.648, "c": 4.674}, "sites": [["In", "4c", 0, 0.1111, 0.25], ["Br", "4c", 0, 0.3514, 0.25]], "relaxed_in": "PBE", "starting_structure": "a measured one from the Crystallography Open Database", "before_relaxation": {"space_group": "Cmcm", "cell": {"a": 4.46, "b": 12.39, "c": 4.73}, "sites": [["In", "4c", 0, 0.114, 0.25], ["Br", "4c", 0, 0.34, 0.25]]}}, "measured": ["Measured at an unlisted temperature: a = 4.460 Å, b = 12.390 Å and c = 4.730 Å (Wyckoff, Crystal Structures, volume 1, 1963; COD 9008982). The relaxed volume is 4.5% larger. In the measured cell, the relaxed fractional coordinates put every atom within 0.15 Å of its measured place."], "notes_on_the_results": {"notes": ["Relaxed InBr: space group Cmcm, 4 atoms in the primitive cell, 34.15 Å³ per atom, 4.73 g/cm³", "Neighbours: In has 5 Br (1 at 3.04 and 4 at 3.32 Å) and 2 In at 3.66 Å. Br has 5 In (1 at 3.04 and 4 at 3.32 Å).", "The strongest bonds, judged by their lengths, form layers, and the shortest contact between those is In–In at 3.66 Å.", "Formation energy: −0.685 eV per atom, from tetragonal In (space group I4/mmm) and solid Br₂ (space group Cmce).", "Magnetism: no moments survive from a start with parallel spins.", "Band gap (PBE): 1.27 eV, indirect, from a point near k = (0.54, 0, 0) to a point near k = (0, 1, 0.37). The least direct gap is 1.44 eV, at a point near k = (0, 1, 0.37). Here k is in the reciprocal axes of the conventional cell."]}, "run_times": {"this_calculation": ["VASP, PBE single point (4 atoms, 36 k-points, spin-polarised, light settings): 19 s on 16 vCPUs (AMD EPYC).", "The learned potential PET-OMat, finite-difference Hessian to precondition DFT's relaxation, 2 runs (4 atoms): 11 to 13 s each on 4 vCPUs (Intel Xeon).", "VASP, PBE relaxation, 2 runs (4 atoms, 5 steps): 56 s (36 k-points) and 96 s (160 k-points) on 16 vCPUs (AMD EPYC).", "VASP, PBE single point with band energies (4 atoms, 75 k-points, bands at 155 k-points): 49 s on 16 vCPUs (AMD EPYC).", "Together these used 60 vCPU-minutes."]}}